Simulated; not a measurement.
{"formula": "Nb", "space_group": "Im-3m", "property": "relaxed structure and ground state", "method": {"name": "MS2", "program": "VASP 6.6.1", "in_general": "The crystal is relaxed with density functional theory in VASP, a plane-wave PAW code, using MS2, a meta-GGA functional, with spin. DFT starts from a learned potential's guess (PET-MAD or PET-OMat) where that lies near the starting structure, and from the starting structure too where the guess goes far. A few collinear magnetic orders are tried wherever a moment survives, and the relaxation keeps the starting symmetry unless such an order lowers it. All this is at 0 K, for perfectly ordered crystals, without zero-point energy, spin–orbit coupling, a Hubbard U or long-range dispersion forces. VASP gives the energies, forces and stresses, and our own optimiser moves the atoms and the cell, with the stress corrected for the finite cutoff. In our tests, runs on one structure settled in states up to 0.17 eV per atom apart, and volumes were up to 8% too small."}, "structure": {"cell": {"a": 3.29}, "sites": [["Nb", "2a", 0, 0, 0]], "relaxed_in": "MS2", "starting_structure": "a measured one from the Crystallography Open Database", "before_relaxation": {"space_group": "Im-3m", "cell": {"a": 3.306}, "sites": [["Nb", "2a", 0, 0, 0]]}}, "values": {"volume_Å3_per_atom": 17.8, "density_g_per_cm3": 8.67, "formation_energy_eV_per_atom": 0.0, "band_gap_eV": 0.0, "magnetic_order": "none"}, "measured": ["Measured at an unlisted temperature: a = 3.300 Å (Wyckoff, Crystal Structures, volume 1, 1963; COD 9008546). The relaxed volume is 0.9% smaller.", "The calculation began from the structure of COD 1539041 (Roberge, Journal of the Less-Common Metals 40, 161, 1975)."], "notes_on_the_results": {"notes": ["Relaxed Nb: space group Im-3m, 1 atom in the primitive cell, 17.80 Å³ per atom, 8.67 g/cm³", "Neighbours: Nb has 14 Nb (8 at 2.85 and 6 at 3.29 Å).", "Formation energy: 0.000 eV per atom, from bcc Nb (space group Im-3m).", "Magnetism: no moments. No lower state came from starting with parallel or opposed spins. The first, coarse run had moments, which died in the relaxation.", "Band gap (MS2): none, so it is a metal. The density of states at the Fermi level, averaged over about 0.1 eV, is 1.50 per eV per atom."]}, "run_times": {"this_calculation": ["VASP, MS2 single point, 6 runs (light settings): from 14 s (1 atom, 13×13×13 k-mesh) to 80 s (2 atoms, 1,024 k-points, spin-polarised) on 4 vCPUs, summing to 3.3 min.", "The learned potential PET-OMat, finite-difference Hessian to precondition DFT's relaxation, 3 runs (1 atom): 11 to 12 s each on 4 vCPUs, summing to 35 s.", "VASP, MS2 relaxation, 3 runs (1 atom, 3 steps): from 67 s (19×19×19 k-mesh) to 92 s (14×14×14 k-mesh, spin-polarised) on 4 vCPUs (AMD EPYC), summing to 4.0 min.", "VASP, MS2 single point with band energies (1 atom, 14×14×14 k-mesh, bands at 198 k-points): 41 s on 4 vCPUs (Intel Xeon).", "Together these used 34 vCPU-minutes."]}}